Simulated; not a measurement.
{"formula": "RuBrCl6", "space_group": "C2/c", "property": "altermagnetism and spin splitting", "method": {"name": "r²SCAN+rVV10", "program": "dft", "known_error": "Its classing of a given order agreed with a second analysis for all 137 antiferromagnets in our tests, so it is as sure as the calculated order and structure."}, "notes": ["The remaining notes are on the crystal's structure and ground state.", "Without a U, the gap in r²SCAN+rVV10 of a compound with moments on an open d shell can be several times too narrow.", "r²SCAN+rVV10 can choose the wrong magnetic order, or give one to a crystal that really has none."], "caution": "The crystal's structure or ground state is in some doubt; see the notes after the results.", "structure": {"cell": {"a": 9.822, "b": 8.967, "c": 10.231, "beta": 101.3}, "sites": [["Ru", "4c", 0.25, 0.25, 0], ["Br", "4e", 0, 0.5026, 0.25], ["Cl", "8f", 0.0376, 0.1836, 0.0381], ["Cl", "8f", 0.1706, 0.4984, 0.9517], ["Cl", "8f", 0.1843, 0.1787, 0.7845]], "relaxed_in": "r²SCAN+rVV10", "starting_structure": "a calculated one from the Alexandria database"}, "values": {"is_altermagnet": false, "largest_spin_moment_within_a_sphere_μB": 1.57, "best_other_order_less_best_altermagnet_meV_per_magnetic_atom": -9.6}, "ground_state": {"method": "r²SCAN+rVV10", "program": "dft", "energy_above_hull_meV_per_atom": 42, "magnetic_order": "antiferromagnetic"}, "notes_on_the_results": {"notes": ["In the calculated order, spins are opposed in all of the Ru–Ru pairs at 6.36 Å and in all at 6.65 Å. The real crystal's pattern can be another.", "It isn't an altermagnet, since a translation takes one spin's atoms to the other's, which makes the two spins' bands the same at every k-point. Of the orders that were searched, the best altermagnet lies 9.6 meV per Ru higher. That compares the best order of each sort on the structure and k-points of the search's rougher runs, and so leaves out what each gains by relaxing.", "The remaining notes are on the crystal's structure and ground state.", "The ground state leaves out spin–orbit coupling, which is strong on Ru, and can change or remove the moments, and with them the order and any gap."]}}